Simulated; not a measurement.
{"formula": "K2Os3O5Cl7", "space_group": "C2/c", "property": "Mössbauer parameters", "of": {"nucleus": "189Os"}, "method": {"name": "r²SCAN", "program": "dft", "known_error": "These runs use the DFT code's usual PAW data, as the ground state did."}, "notes": ["The parameters are for atoms at rest. Velocities are for the γ ray of 36.2 keV. The coupling is eQVzz, for the ground level's tabulated quadrupole moment Q of +860 mb (Stone, IAEA, INDC(NDS)-0833, 2021). A site's number counts its element's sites in the structure's order.", "The hyperfine field rests on the calculated magnetic order, leaves out its orbital and dipolar parts, which can be as large, and isn't given as a value. It has hardly been tested at this nucleus, and may be several times off.", "The isomer shift is against a source of ¹⁸⁹Ir, from the density at the nucleus by a straight line that is fitted to the measured shifts of 5 sites. So few sites, none of them in an alloy, make the known error itself unsure, and three of them are complex ions, which we calculated in salts of our own choice. We haven't compared this nucleus's calculated couplings with measured ones.", "Spin–orbit coupling is left out, which can move the gradients at and beside Os. In our tests it moved some heavy elements' by next to nothing, and Bi's in Bi₂Se₃ by over half.", "The gradients are those of the magnetic state, whose order, uneven filling of the orbitals or slight distortion can give a site a gradient or an asymmetry that the structure's symmetry forbids.", "The gradient at Os depends on how its open d shell is filled, which spin–orbit coupling, left out here, can change. In our tests on four salts of Fe with nearly degenerate d orbitals, the splittings were mostly 1.6 to 3 times too large.", "The remaining notes are on the crystal's structure and ground state.", "Without a U, r²SCAN can turn an insulating oxide or halide with moments into a metal.", "r²SCAN can give a metal moments that are too large, or that the real one lacks, and can choose the wrong order."], "values": {"sites": {"Os1": {"isomer_shift_mm_per_s": -0.03, "quadrupole_coupling_mm_per_s": 16.37, "Vzz_1e21_V_per_m2": 23.0, "asymmetry": 0.41, "Vzz_axis": "at 90° to its shortest bond (to O)", "contact_hyperfine_field_T": null}, "Os2": {"isomer_shift_mm_per_s": 0.26, "quadrupole_coupling_mm_per_s": -14.47, "Vzz_1e21_V_per_m2": -20.3, "asymmetry": 0.22, "Vzz_axis": "towards a neighbouring O", "contact_hyperfine_field_T": null}}, "mean_isomer_shift_mm_per_s": 0.16}, "structure": {"cell": {"a": 16.619, "b": 8.496, "c": 10.487, "beta": 109.09}, "sites": [["K", "8f", 0.2223, 0.0331, 0.3629], ["Os", "4e", 0, 0.4416, 0.25], ["Os", "8f", 0.0014, 0.2104, 0.9569], ["O", "4a", 0, 0, 0], ["O", "8f", 0.0003, 0.2924, 0.12], ["O", "8f", 0.0006, 0.403, 0.8764], ["Cl", "4e", 0, 0.919, 0.25], ["Cl", "8f", 0.1499, 0.2023, 0.6234], ["Cl", "8f", 0.1524, 0.208, 0.0335], ["Cl", "8f", 0.1519, 0.436, 0.327]], "relaxed_in": "r²SCAN", "starting_structure": "a guess, made by putting other elements into another crystal's structure, and relaxing or resizing it with learned potentials"}, "ground_state": {"method": "r²SCAN", "program": "dft", "energy_above_hull_meV_per_atom": 0, "magnetic_order": "antiferromagnetic"}, "notes_on_the_results": {"notes": ["At Os1 the calculation gives a contact hyperfine field of zero.", "At Os2 the calculation gives a contact hyperfine field of size 16.1 T.", "By Löwdin's projections in the DFT code, Os1's d orbitals hold 5.91 electrons, and dxy + dx²−y² − (dxz + dyz)/2 − dz² is −0.39, with z along the axis of Vzz; Os2's d orbitals hold 6.04 electrons, and dxy + dx²−y² − (dxz + dyz)/2 − dz² is +0.41, with z along the axis of Vzz. These counts move charge from anions to cations, so they compare only between sites with like neighbours, and to about 0.03 electron. A positive imbalance makes Vzz more positive, but uneven p orbitals, which aren't counted, often outweigh it."]}, "run_times": {"this_property": ["r²SCAN single point with electric field gradients (34 atoms, 144 k-points, spin-polarised): 2.1 min on 16 vCPUs (Intel Xeon).", "r²SCAN single point with electric field gradients on a coarser k-mesh as a check (34 atoms, 72 k-points, spin-polarised): 3.3 min on 16 vCPUs (Intel Xeon).", "r²SCAN single point (34 atoms, 60 k-points, spin-polarised): 4.2 min on 16 vCPUs (Intel Xeon).", "Together these used 2.6 vCPU-hours."]}}